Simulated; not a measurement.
{"formula": "Ca3Au5Zn6", "space_group": "Pmmn", "property": "relaxed structure and formation energy", "method": {"name": "r²SCAN", "program": "our DFT code", "known_error": "On alloys and other crystals with few anions or none in our tests, it missed measured formation enthalpies by 0.05 eV per atom and volumes by 1.5% on average. Its competing phases and elements may have used any of our builds. Put on one zero, their energies agreed within 0.13 meV per atom in nine of ten, but about one magnetic run in fifty ended in another state."}, "notes": ["A learned potential took the relaxation's first steps, and DFT finished it. No distortion of lower symmetry was looked for, except any that an order of spins or orbitals brings, so the crystal may be unstable against one.", "The values with spin–orbit coupling rest on a further run, with no atom moved. All the others leave it out. In our tests on six compounds, our DFT code and VASP differed by 0.01 eV per atom on average in the coupling's effect on the formation energy.", "The hull is built from a list of measured and predicted phases of these elements, in the same method. Most of those were relaxed by a learned potential and then loosely by DFT, which in a few left the potential's cell as it was.", "In our tests the cohesive energies of 22 transition metals missed by 0.4 eV per atom on average, and a compound carries its elements' errors in proportion.", "The states at the Fermi level are averaged over about 0.1 eV.", "A label such as Ca1 counts that element's sites, in the structure's order.", "The formation energy is relative to fcc Ca, fcc Au and hcp Zn.", "Our list of phases has no other structure of this formula, so none was compared."], "values": {"formation_energy_eV_per_atom": -0.551, "energy_above_hull_meV_per_atom": 0, "cohesive_energy_eV_per_atom": 2.85, "band_gap_eV": 0.0, "states_at_fermi_level_per_eV_per_atom": 0.37, "unenhanced_sommerfeld_coefficient_mJ_per_K2_per_mol_of_atoms": 0.87, "density_g_per_cm3": 9.24, "volume_Å3_per_atom": 19.23, "magnetic_order": "none", "formation_energy_with_spin_orbit_eV_per_atom": -0.566, "band_gap_with_spin_orbit_eV": 0.0, "states_at_fermi_level_with_spin_orbit_per_eV_per_atom": 0.37, "dimensions_of_bonding": 3, "is_polar": false, "nearest_neighbours_Å": {"Au–Zn": 2.62, "Zn–Zn": 2.65, "Ca–Au": 3.07}, "neighbours": {"Ca1": "6 Au (2 at 3.07 and 4 at 3.24 Å) and 10 Zn at 3.22 to 3.52 Å", "Ca2": "6 Au (4 at 3.12 and 2 at 3.32 Å) and 8 Zn at 3.14 to 3.28 Å", "Au1": "6 Zn (2 at 2.62, 2 at 2.73 and 2 at 3.26 Å), 2 Au at 2.91 Å and 4 Ca at 3.32 Å [distorted cuboctahedron]", "Au2": "5 Zn (2 at 2.63, 1 at 2.65 and 2 at 2.68 Å), 2 Au at 2.91 and 3.07 Å and 3 Ca (1 at 3.07 and 2 at 3.12 Å)", "Au3": "5 Zn (4 at 2.62 and 1 at 2.68 Å) and 4 Ca (2 at 3.12 and 2 at 3.24 Å)", "Zn1": "2 Zn at 2.65 Å, 6 Au (4 at 2.68 and 2 at 3.26 Å) and 4 Ca (2 at 3.14 and 2 at 3.50 Å)", "Zn2": "4 Au (2 at 2.62 and 2 at 2.73 Å), 4 Zn at 2.93 Å and 4 Ca (2 at 3.21 and 2 at 3.51 Å)", "Zn3": "4 Au (3 at 2.62 and 1 at 2.68 Å), 2 Zn at 2.93 Å and 4 Ca (2 at 3.17, 1 at 3.22 and 1 at 3.28 Å)", "Zn4": "4 Au (1 at 2.62, 2 at 2.63 and 1 at 2.65 Å), 1 Zn at 2.65 Å and 5 Ca (2 at 3.14, 1 at 3.23 and 2 at 3.52 Å) [2 more Zn at 3.33 Å]"}, "lowest_mixture_of_other_formulas": [{"formula": "Ca3Au4Zn4", "space_group": "Immm", "share_of_atoms": 0.393, "formation_energy_eV_per_atom": -0.619, "structure_is_by_analogy": true}, {"formula": "CaAu2Zn2", "space_group": "I4/mmm", "share_of_atoms": 0.357, "formation_energy_eV_per_atom": -0.547, "structure_is_from": "OQMD"}, {"formula": "CaAu2Zn4", "space_group": "P4_2/mnm", "share_of_atoms": 0.25, "formation_energy_eV_per_atom": -0.439, "structure_is_from": "Alexandria"}], "energy_above_that_mixture_meV_per_atom": -3}, "structure": {"origin_choice": 2, "cell": {"a": 4.391, "b": 12.919, "c": 9.491}, "sites": [["Ca", "2a", 0.25, 0.25, 0.2451], ["Ca", "4e", 0.25, 0.56, 0.2486], ["Au", "2a", 0.25, 0.25, 0.7037], ["Au", "4e", 0.25, 0.1313, 0.9644], ["Au", "4e", 0.25, 0.5881, 0.6332], ["Zn", "2b", 0.25, 0.75, 0.0422], ["Zn", "2b", 0.25, 0.75, 0.4664], ["Zn", "4e", 0.25, 0.1006, 0.5166], ["Zn", "4e", 0.25, 0.5697, 0.9084]], "relaxed_in": "r²SCAN", "before_relaxation": {"source": "a calculated one from the Alexandria database", "space_group": "Pmmn", "origin_choice": 2, "cell": {"a": 4.411, "b": 13.117, "c": 9.669}, "sites": [["Ca", "2a", 0.25, 0.25, 0.2416], ["Ca", "4e", 0.25, 0.5604, 0.2501], ["Au", "2a", 0.25, 0.25, 0.7026], ["Au", "4e", 0.25, 0.1304, 0.96], ["Au", "4e", 0.25, 0.5888, 0.6372], ["Zn", "2b", 0.25, 0.75, 0.0443], ["Zn", "2b", 0.25, 0.75, 0.4685], ["Zn", "4e", 0.25, 0.0995, 0.5154], ["Zn", "4e", 0.25, 0.5706, 0.909]]}}, "notes_on_the_results": {"notes": ["The relaxed crystal is itself among the listed phases, one from Alexandria.", "No lower state came from starting with parallel spins."]}, "run_times": {"relaxation_and_ground_state": ["The learned potential PET-MAD, first guess at the structure, which DFT may not use (28 atoms): 14 s on 4 vCPUs (AMD EPYC).", "Our DFT code, r²SCAN single point (28 atoms, 20 k-points, spin-polarised): 51 s on 4 vCPUs (Intel Xeon).", "Our DFT code, r²SCAN single point, 4 runs (28 atoms): from 16 s (72 k-points, light settings) to 42 s (162 k-points) on 16 vCPUs (Intel Xeon), summing to 1.8 min.", "Our DFT code, r²SCAN relaxation, 2 runs (28 atoms): 45 s (72 k-points, 5 steps) and 63 s (162 k-points, 4 steps) on 16 vCPUs (Intel Xeon).", "Our DFT code, r²SCAN single point with band energies (28 atoms, 84 k-points, bands at 102 k-points): 90 s on 16 vCPUs (Intel Xeon).", "Our DFT code, r²SCAN single point with density of states (28 atoms, 63 k-points, 504-point k-mesh for the density of states): 99 s on 16 vCPUs (Intel Xeon).", "Our DFT code, r²SCAN+SOC single point with density of states (28 atoms, 63 k-points, 504-point k-mesh for the density of states): 6.4 min on 16 vCPUs (Intel Xeon).", "Together these used 3.6 vCPU-hours."]}}